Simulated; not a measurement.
{"material": "amorphous Al₆₅Ca₁₉B₁₆ oxynitride with 38% N", "nominal_atomic_percent": {"Al": 29.81, "B": 7.34, "Ca": 8.71, "N": 20.57, "O": 33.57}, "how_its_cells_were_made": "The learned potential PET-MAD-S 1.6 cooled 6 melts of about 98 atoms (starting temperature 3300 to 3900 K) at 90 to 110 K/ps, with its pressure corrected to DFT's, to 45% of their starting temperature, and then to 300 K in a few ps. VASP, in r²SCAN+rVV10 without spin, then relaxed each glass's atoms and volume at 0 K. Springs kept the hot anions from pairing. So fast a quench leaves more disorder than a real glass has, and the composition may really crystallise or unmix.", "cell": "Number 2 of 6. One cell's values scatter about the glass's.", "atoms_in_the_cell": {"Al": 29, "B": 7, "Ca": 8, "N": 20, "O": 32}, "structure": {"method": "A learned potential's quench, last relaxed in r²SCAN+rVV10 by our DFT code.", "cubic_cell_side_angstrom": 10.445, "positions_angstrom": {"Al": [[2.75, 0.83, 3.34], [2.76, 6.77, 7.33], [4.78, 2.3, 1.51], [8.74, 3.49, 9.39], [6.79, 7.1, 7.71], [7.29, 1.15, 0.23], [0.72, 5.12, 9.37], [8.77, 4.57, 4.25], [2.04, 6.84, 4.27], [9.18, 9.09, 10.39], [0.71, 9.6, 4.28], [4.5, 1.73, 8.64], [10.07, 7.28, 2.44], [8.28, 9.95, 2.9], [2.22, 2.93, 8.04], [9.28, 0.15, 5.8], [4.59, 5.19, 8.37], [7.7, 4.79, 7.13], [5.65, 5.82, 5.48], [7.33, 4.02, 1.66], [9.93, 3.03, 6.95], [1.46, 1.72, 5.45], [6.64, 9.12, 5.33], [1.41, 4.68, 5.42], [3.49, 9.34, 5.61], [4.32, 8.76, 8.6], [0.23, 1.28, 2.75], [6.88, 10.0, 8.15], [4.03, 3.6, 6.01]], "B": [[5.17, 4.22, 3.44], [9.19, 2.75, 1.51], [2.99, 3.67, 10.35], [5.39, 0.44, 3.67], [8.58, 6.12, 0.2], [8.97, 6.46, 8.86], [4.5, 8.53, 3.66]], "Ca": [[1.72, 0.61, 0.19], [1.19, 9.89, 7.68], [5.18, 9.69, 0.92], [1.0, 4.2, 2.08], [9.14, 7.36, 5.56], [2.02, 7.59, 10.4], [6.85, 6.93, 2.89], [6.75, 2.19, 5.76]], "N": [[6.33, 7.43, 5.97], [8.56, 6.44, 7.54], [3.72, 3.64, 9.1], [9.33, 5.19, 9.74], [5.0, 9.65, 4.5], [4.43, 0.87, 2.65], [0.01, 1.39, 6.51], [8.29, 3.17, 7.7], [2.24, 3.22, 6.21], [4.14, 5.37, 6.56], [8.69, 7.37, 9.94], [2.26, 0.09, 4.99], [7.27, 4.67, 5.36], [8.05, 2.79, 0.45], [5.64, 3.75, 2.16], [7.59, 10.23, 6.49], [10.39, 2.08, 1.18], [3.15, 8.6, 7.18], [8.86, 3.56, 2.69], [9.65, 0.29, 3.89]], "O": [[7.98, 10.37, 9.54], [5.2, 0.11, 8.31], [6.17, 8.4, 8.7], [1.94, 4.55, 0.07], [4.69, 3.35, 4.41], [10.37, 9.16, 5.89], [6.6, 0.92, 3.94], [1.5, 10.42, 2.41], [3.41, 7.93, 4.31], [2.64, 1.31, 8.57], [3.46, 9.29, 10.09], [6.35, 5.39, 8.24], [4.93, 2.47, 7.04], [5.22, 5.58, 3.76], [7.67, 5.72, 1.13], [0.57, 6.43, 1.29], [1.57, 6.41, 5.93], [0.36, 9.44, 9.81], [3.95, 6.78, 8.9], [9.12, 6.22, 3.56], [7.28, 0.07, 1.57], [5.52, 1.58, 10.42], [10.12, 4.2, 5.51], [0.57, 3.59, 8.39], [9.21, 8.73, 1.77], [4.97, 8.16, 2.48], [7.7, 8.71, 3.97], [1.39, 6.44, 8.52], [1.93, 5.18, 3.8], [3.14, 2.73, 0.91], [1.5, 2.22, 3.68], [0.79, 7.94, 3.65]]}}, "density": {"method": "The volume that VASP's r²SCAN+rVV10 gave after the learned potential's quench.", "known_error": "It was 4% from the measured density (root mean square) in 45 oxide glasses and dense films.", "g_per_cm3": 2.87}, "thermal_conductivity": {"method": "Calculated by the harmonic theory of Allen and Feldman, in r²SCAN+rVV10 without spin, by our plane-wave PAW DFT code. That relaxed the cell's atoms again at its volume, to 0.003 eV/Å, and found its force constants by perturbation theory, at 500 eV and Γ. They were interpolated to 4×4×4 wavevectors, with the long-ranged forces of the Born charges. A mode's diffusivity sums its couplings to the others by the heat flux, and we gave that sum's delta function a Gaussian's standard deviation of 1.6 meV, which is four spacings of the lower half of the modes. The modes have Bose–Einstein statistics, and the structure is frozen at every temperature. Anharmonicity, the long free paths of sound waves, any electrons' heat and a film's interfaces are left out.", "known_error": "It usually reads low, and it failed its check on films. For about 55 bulk oxide glasses at room temperature, it gave a median 0.8 of the measured value, and 0.65 to 1.1 for eight in ten. About a quarter of those were measured as diffusivities, which we multiplied by our own heat capacities. For 19 oxide and nitride films the median was 0.8 too, but that range was 0.5 to 1.6, and it predicted the changes between one laboratory's films no better than assuming none. In–Zn and In–Ga–Zn oxides read 0.45 to 0.75, and no oxide of Hf or Zr could be checked. Other temperatures are nearly unchecked, and the cold values can be much lower still, as Si₃N₄'s was at 100 K.", "at_300_k_w_per_m_k": 1.1, "along_x_y_and_z_at_300_k_w_per_m_k": [1.07, 1.11, 1.12], "by_temperature_w_per_m_k": {"100 K": 0.472, "150 K": 0.71, "200 K": 0.883, "250 K": 1.01, "300 K": 1.1, "400 K": 1.21, "500 K": 1.28, "600 K": 1.32}}, "dielectric_response": {"method": "Perturbation theory in r²SCAN+rVV10 by our DFT code, on a shifted 2×2×2 mesh, with the ions' part from the harmonic modes at Γ. One soft mode can dominate that part in a cell.", "known_error": "These weren't themselves checked against measurements. In 356 oxide cells both constants were a median 2% above those of a method in VASP, whose static constant erred by about 25% against measured oxides. That one was 1.6 to 1.8 times too high for five of nine films with much La or Zr, and only 0.4 to 0.6 of the four highest measured constants, those of Nb₂O₅, SrTa₂O₆, LaLuO₃ and a bismuth borate.", "electronic_dielectric_constant": 3.27, "static_dielectric_constant": 10.6, "mean_born_charges_e": {"Al": 2.57, "B": 1.92, "Ca": 2.4, "N": -2.22, "O": -1.96}}, "run_times": ["r²SCAN+rVV10 relaxation, perturbation theory with a field and Allen–Feldman sums in our DFT code (96 atoms): 376 s on 16 vCPUs (AMD EPYC)."]}